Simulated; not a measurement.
{"formula": "La2BiRhO6", "space_group": "P2_1/c", "property": "phonon spectrum", "method": {"name": "harmonic phonons by finite displacements in r²SCAN", "program": "Our DFT code for the forces and phonopy 4.13 for the interpolation, with our own scripts for the force constants and sums", "known_error": "In our tests of r²SCAN, 11 of 136 crystals with a measured structure had an imaginary mode, and in 7 crystals whose lowest mode was at 20i to 73i cm⁻¹, VASP's lay within 9 cm⁻¹ of it."}, "notes": ["The force constants are from frozen waves at 8 distinct wavevectors, on a superlattice that is at least 11 Å across.", "The LO–TO splitting is from Born charges and ε∞ found by perturbation theory in our DFT code with r²SCAN.", "The optical frequencies at Γ are without the shift of the longitudinal modes.", "The zone's boundary is listed only where a wave doubles the cell.", "The dispersion's lines are in the reciprocal axes of the conventional cell, and run from Γ up to the wave that doubles the primitive cell. A point with * is interpolated, which is least sure for the lowest branches, and can make a real mode imaginary. At ζ = 0 the longitudinal modes have their shift for that direction.", "A negative frequency is an imaginary one.", "Wavevectors q are in the reciprocal axes of the conventional cell.", "The vibrations are calculated without spin–orbit coupling, which can shift them with such heavy atoms.", "The remaining notes are on the crystal's structure and ground state.", "In our tests on compounds of Rh, Ir, Pd, Pt or Au with oxygen or a halogen, the gap in r²SCAN was typically 30 to 50% narrower than HSE06's, which may itself be too wide.", "With spin–orbit coupling a gap in r²SCAN is usually too narrow, so it needn't be nearer the real one than the gap without."], "caution": "Some of these results are doubtful; see the notes after them.", "values": {"has_imaginary_modes": true, "most_imaginary_frequency_cm-1": -38, "most_imaginary_at": "q = (1/2, 0, 0)", "highest_frequency_cm-1": 577, "optical_frequencies_at_gamma_cm-1": [56, 61, 68, 83, 92, 95, 97, 103, 105, 111, 112, 127, 128, 134, 144, 152, 155, 162, 162, 186, 195, 199, 199, 202, 208, 243, 245, 247, 250, 261, 263, 267, 289, 306, 323, 327, 334, 339, 340, 342, 346, 361, 368, 369, 382, 384, 399, 406, 442, 449, 455, 514, 526, 527, 546, 557, 565], "highest_longitudinal_frequency_at_gamma_cm-1": 573, "frequencies_at_zone_boundary_cm-1": {"q = (1/2, 0, 0)": [-38, 49, 49, 62, 67, 69, 83, 98, 101, 102, 112, 113, 117, 119, 129, 137, 154, 155, 156, 156, 161, 177, 177, 181, 181, 187, 189, 198, 230, 236, 243, 253, 275, 278, 280, 297, 307, 307, 315, 315, 345, 350, 362, 367, 397, 418, 421, 425, 466, 466, 474, 475, 483, 487, 488, 488, 543, 546, 556, 560], "q = (0, 1/2, 1/2)": [17, 17, 60, 60, 72, 72, 77, 77, 97, 97, 119, 119, 136, 136, 138, 138, 153, 153, 154, 154, 162, 162, 175, 175, 194, 194, 195, 195, 214, 214, 233, 233, 283, 283, 291, 291, 315, 315, 324, 324, 348, 348, 364, 364, 406, 406, 430, 430, 457, 457, 469, 469, 483, 483, 486, 486, 549, 549, 560, 560], "q = (0, 0, 1/2)": [36, 36, 48, 48, 68, 68, 88, 88, 96, 96, 109, 109, 116, 116, 121, 121, 147, 147, 154, 154, 181, 181, 186, 186, 199, 199, 200, 200, 229, 229, 249, 249, 267, 267, 279, 279, 318, 318, 338, 338, 346, 346, 350, 350, 362, 362, 399, 399, 416, 416, 446, 446, 474, 474, 526, 526, 543, 543, 560, 560], "q = (1/2, 1/2, 1/2)": [45, 45, 52, 52, 76, 76, 80, 80, 94, 94, 98, 98, 111, 111, 122, 122, 137, 137, 142, 142, 156, 156, 166, 166, 187, 187, 188, 188, 250, 250, 265, 265, 277, 277, 300, 300, 315, 315, 316, 316, 344, 344, 350, 350, 367, 367, 381, 381, 396, 396, 429, 429, 466, 466, 521, 521, 549, 549, 571, 571], "q = (0, 1/2, 0)": [46, 46, 52, 52, 76, 76, 84, 84, 99, 99, 111, 111, 116, 116, 138, 138, 145, 145, 153, 153, 169, 169, 172, 172, 181, 181, 211, 211, 224, 224, 245, 245, 279, 279, 291, 291, 306, 306, 327, 327, 347, 347, 352, 352, 373, 373, 422, 422, 432, 432, 478, 478, 480, 480, 500, 500, 549, 549, 566, 566], "q = (1/2, 0, 1/2)": [47, 47, 57, 57, 59, 59, 81, 81, 91, 91, 112, 112, 130, 130, 137, 137, 148, 148, 154, 154, 157, 157, 179, 179, 187, 187, 210, 210, 230, 230, 259, 259, 267, 267, 290, 290, 308, 308, 320, 320, 341, 341, 346, 346, 382, 382, 412, 412, 442, 442, 481, 481, 486, 486, 499, 499, 551, 551, 558, 558], "q = (1/2, 1/2, 0)": [49, 49, 59, 59, 62, 62, 84, 84, 86, 86, 108, 108, 118, 118, 130, 130, 133, 133, 146, 146, 159, 159, 161, 161, 183, 183, 194, 194, 220, 220, 266, 266, 286, 286, 295, 295, 320, 320, 320, 320, 341, 341, 353, 353, 374, 374, 384, 384, 433, 433, 445, 445, 487, 487, 491, 491, 550, 550, 569, 569]}, "dispersion_cm-1": {"(ζ, 0, 0)": {"ζ = 0": [0, 0, 0, 56, 61, 68, 83, 92, 97, 99, 103, 105, 112, 116, 127, 128, 134, 144, 155, 162, 162, 186, 195, 196, 199, 202, 208, 216, 243, 245, 247, 250, 261, 263, 267, 293, 308, 323, 327, 334, 339, 341, 342, 346, 361, 368, 377, 384, 387, 399, 442, 442, 455, 514, 526, 527, 546, 556, 557, 565], "ζ = 1/4*": [23, 34, 46, 64, 64, 68, 77, 93, 98, 98, 109, 118, 120, 120, 124, 128, 141, 151, 156, 161, 166, 173, 178, 179, 187, 202, 212, 215, 225, 240, 248, 252, 270, 275, 282, 297, 307, 314, 316, 328, 331, 339, 354, 362, 387, 391, 399, 400, 421, 422, 443, 448, 478, 506, 515, 519, 544, 547, 562, 566], "ζ = 1/2": [-38, 49, 49, 62, 67, 69, 83, 98, 101, 102, 112, 113, 117, 119, 129, 137, 154, 155, 156, 156, 161, 177, 177, 181, 181, 187, 189, 198, 230, 236, 243, 253, 275, 278, 280, 297, 307, 307, 315, 315, 345, 350, 362, 367, 397, 418, 421, 425, 466, 466, 474, 475, 483, 487, 488, 488, 543, 546, 556, 560]}, "(0, ζ, 0)": {"ζ = 0": [0, 0, 0, 56, 61, 68, 83, 92, 95, 97, 103, 105, 111, 112, 127, 128, 134, 144, 152, 155, 163, 186, 190, 199, 199, 202, 208, 217, 243, 245, 247, 255, 262, 263, 267, 289, 306, 326, 327, 334, 339, 340, 346, 348, 361, 368, 369, 382, 391, 406, 440, 442, 449, 514, 526, 527, 546, 557, 565, 573], "ζ = 1/4*": [32, 37, 52, 56, 62, 70, 79, 92, 100, 103, 105, 107, 114, 118, 124, 136, 138, 145, 151, 157, 166, 168, 181, 189, 194, 195, 213, 213, 221, 238, 244, 251, 269, 278, 283, 289, 306, 315, 330, 334, 336, 349, 354, 356, 357, 374, 393, 401, 410, 427, 446, 447, 451, 512, 518, 519, 545, 555, 564, 574], "ζ = 1/2": [46, 46, 52, 52, 76, 76, 84, 84, 99, 99, 111, 111, 116, 116, 138, 138, 145, 145, 153, 153, 169, 169, 172, 172, 181, 181, 211, 211, 224, 224, 245, 245, 279, 279, 291, 291, 306, 306, 327, 327, 347, 347, 352, 352, 373, 373, 422, 422, 432, 432, 478, 478, 480, 480, 500, 500, 549, 549, 566, 566]}, "(0, 0, ζ)": {"ζ = 0": [0, 0, 0, 56, 61, 69, 83, 92, 97, 103, 104, 105, 112, 112, 127, 129, 134, 144, 155, 158, 162, 186, 195, 198, 199, 202, 208, 213, 243, 245, 247, 250, 261, 263, 267, 293, 307, 323, 327, 334, 339, 342, 344, 346, 361, 368, 376, 384, 399, 401, 442, 447, 455, 514, 526, 527, 538, 546, 557, 565], "ζ = 1/4*": [19, 25, 49, 50, 61, 62, 88, 89, 94, 98, 104, 111, 112, 118, 124, 129, 138, 148, 154, 158, 176, 179, 187, 194, 197, 199, 204, 209, 235, 237, 247, 249, 263, 264, 272, 288, 309, 325, 336, 338, 341, 343, 345, 350, 362, 365, 388, 396, 401, 411, 440, 446, 453, 505, 526, 526, 541, 545, 558, 563], "ζ = 1/2": [36, 36, 48, 48, 68, 68, 88, 88, 96, 96, 109, 109, 116, 116, 121, 121, 147, 147, 154, 154, 181, 181, 186, 186, 199, 199, 200, 200, 229, 229, 249, 249, 267, 267, 279, 279, 318, 318, 338, 338, 346, 346, 350, 350, 362, 362, 399, 399, 416, 416, 446, 446, 474, 474, 526, 526, 543, 543, 560, 560]}}, "density_of_states": {"bin_width_cm-1": 40, "percent_of_modes": [2, 9, 11, 12, 11, 6, 6, 8, 9, 5, 6, 5, 4, 4, 3], "percent_imaginary": 0.1}, "mean_frequency_cm-1": null, "zero_point_energy_meV_per_atom": null, "vibrational_entropy_J_per_K_mol_atoms": null, "isochoric_heat_capacity_J_per_K_mol_atoms": null}, "structure": {"cell": {"a": 5.723, "b": 6.073, "c": 9.925, "beta": 123.61}, "sites": [["La", "4e", 0.272, 0.0628, 0.75], ["Bi", "2a", 0, 0, 0], ["Rh", "2d", 0.5, 0, 0.5], ["O", "4e", 0.1454, 0.0531, 0.2694], ["O", "4e", 0.2642, 0.6845, 0.0589], ["O", "4e", 0.3936, 0.2111, 0.067]], "relaxed_in": "r²SCAN", "starting_structure": "a calculated one from the Alexandria database"}, "ground_state": {"method": "r²SCAN", "program": "our DFT code", "energy_above_hull_meV_per_atom": 105, "magnetic_order": "none"}, "notes_on_the_results": {"notes": ["There are imaginary modes at 1 of the 8 wavevectors that were calculated. The lowest calculated mode is 38i cm⁻¹ at q = (1/2, 0, 0). It has 34% of its kinetic energy on Bi, 34% on La and 32% on O. O moves furthest. So the crystal would distort at 0 K, unless zero-point motion prevents it. Heat can make such a structure stable, which harmonic phonons can't show.", "The sums over the modes don't count as values, since they need every mode to be real. With every imaginary mode taken as a real one of the same size, the sums over the zone give a mean frequency of 263 cm⁻¹, a zero-point energy of 48.8 meV per atom, and at 298 K an entropy of 26.5 and a heat capacity of 21.3 J/(K·mol of atoms). The lowest gap in the spectrum runs from 527 to 537 cm⁻¹."]}, "run_times": {"this_property": ["Our DFT code, r²SCAN single point (20 atoms, 96 k-points): 50 s on 4 vCPUs (Intel Xeon).", "Our DFT code, r²SCAN single point, 144 runs: from 18 s (20 atoms, 96 k-points) to 2.7 min (40 atoms, 48 k-points) on 16 vCPUs, summing to 2.7 h.", "Our DFT code, r²SCAN DFPT permittivity and Born charges with their ground state (20 atoms, 60 k-points, further k-points of its own for the field's response): 73 s on 16 vCPUs (Intel Xeon).", "phonopy, phonon spectrum and thermal properties from given force constants (20 atoms): 5 s on 4 vCPUs (AMD EPYC).", "phonopy, phonon density of states from given force constants (20 atoms): 3 s on 4 vCPUs (AMD EPYC).", "phonopy, phonon dispersion from given force constants (20 atoms): 1 s on 4 vCPUs (AMD EPYC).", "Together these used 43 vCPU-hours."]}}